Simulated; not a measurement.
{"formula": "CaFeIn5", "space_group": "P4/mmm", "property": "Bader charges", "method": {"name": "r²SCAN, with Bader's analysis of the density", "program": "our DFT code", "known_error": "In our tests on over 100 crystals, our DFT code's and VASP's mean charges of an element differed by 0.01 e in the median, and by about 0.3 e at most, in perchlorates, where our DFT code's match a calculation with all the electrons."}, "notes": ["Sites are numbered by element in the order of the structure's list, and are given only where an element's atoms differ by 0.05 e or more.", "A Bader charge is not an oxidation state: in a salt it's usually smaller, and in an alloy it also counts how the atoms share the space.", "Our own script averages the atoms' charges, and gives any maximum of the density on a bond between two like atoms of a non-metal or metalloid to those atoms.", "Electrons between the atoms, as in an electride, count as an atom's unless the density has a maximum there.", "The remaining notes are on the crystal's structure and ground state.", "r²SCAN puts the magnetic metals Cr, Fe and Co too low in energy beside many of their compounds, so one that has been made can seem unstable, most of all where that element is among its competing phases.", "r²SCAN can give a metal moments that are too large, or that the real one lacks, and can choose the wrong order."], "values": {"mean_charges_e": {"Ca": 1.28, "Fe": -0.09, "In": -0.24}, "charges_of_unlike_sites_e": {"In1": -0.45, "In2": -0.19}, "mean_basin_volumes_Å3": {"Ca": 14.2, "Fe": 16.1, "In": 26.9}}, "structure": {"cell": {"a": 4.658, "c": 7.592}, "sites": [["Ca", "1a", 0, 0, 0], ["Fe", "1b", 0, 0, 0.5], ["In", "1c", 0.5, 0.5, 0], ["In", "4i", 0, 0.5, 0.3035]], "relaxed_in": "r²SCAN", "starting_structure": "a calculated one from the Alexandria database"}, "ground_state": {"method": "r²SCAN", "program": "our DFT code", "energy_above_hull_meV_per_atom": 68, "magnetic_order": "antiferromagnetic"}, "run_times": {"this_property": ["Our DFT code, r²SCAN single point with Bader charges (14 atoms, 256 k-points, spin-polarised): 25 s on 16 vCPUs (AMD EPYC)."]}}